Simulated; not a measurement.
{"subject": "A step of wet etching: the Si–O bond of Si(OH)₃–OSi(OH)₃, attacked in water by HF, with 2 further water molecules", "context": "The cluster is a free molecule that stands for one site of SiO₂, with no lattice to hold it. The etchant is met in dilute HF. Clusters and etchants are crossed systematically, so this needn't be a workable etch, and one step's rate isn't a film's etch rate.", "cluster_smiles": "O[Si](O)(O)[O:2][Si:1](O)(O)O", "etchant_smiles": "[FH:3]", "numbered_atoms": "1 is the centre, 2 leaves it, and 3 or an atom like it attacks. Protons on N, O, S and halogens are free to move, so the names are of the starting forms.", "total_charge": 0, "method": {"search": "A learned potential (OrbMol-v2), with a correction for the solvent that we fitted to DFT, searched at random for the complexes, intermediates and saddles, with protons passing directly or by way of the other molecules. It kept only paths on which the named etchant breaks the named bond, though a water may bind the centre too, and which leave the cluster's other bonds whole. So an attack by another of the molecules, on another bond or on a capping group may be faster. Most of that search ran on a quicker network that we taught to copy the potential, which then refined the lowest. All structures are closed shells, so no path by way of radicals, or of the solid's own electrons and holes, was searched.", "structures_and_vibrations": "B3LYP-D4 in PySCF, in a C-PCM continuum of water with SMD's radii (but at least 2 Å for metals), then converged the lowest candidates, followed each saddle downhill to both its ends by relaxations in short steps, and gave the vibrations, by differences of its forces. Its basis is def2-SVP on H to F, and def2-TZVP on heavier atoms without the main groups' f functions, with diffuse functions on N, chalcogens and halogens. Every structure, vibration and energy here is from DFT or beyond. ", "energies": "Final energies are single points by PySCF, in the def2-TZVPD basis with density fitting, in SMD's continuum of water at 25 °C, with SMD18's radii for Br and I and at least 2 Å for each metal. Elements past Kr have def2's scalar-relativistic core potentials, and there is no other relativity, no spin–orbit coupling and no counterpoise correction. The second continuum is C-PCM, with 1.2 times the van der Waals radii (1.32 Å for H, and at least 2.4 Å for metals) and no surface tensions. The values in a vacuum are on the same structures. There most ions with two or more negative charges don't bind their last electrons, which only the basis holds in. CCSD(T) is a composite estimate of its basis limit in a vacuum, with ωB97M-V's solvation energy added: Hartree–Fock in quadruple zeta, MP2's correlation extrapolated from triple and quadruple zeta (both by PySCF), and Psi4's DLPNO-CCSD(T) less its local MP2 in triple zeta, with its normal cut-offs, but for a tight one on pairs and looser ones on triples. The bases are jun-cc-pV(n+d)Z for H, B to F and Al to Cl, cc-pwCVnZ for the d block, and aug-cc-pwCVnZ less its highest diffuse shell for the heavier p block, with core potentials from Cu on. The d block's outer cores and the heavier p block's d shells are correlated, and other cores are frozen. On 14 small reactions of ours, the local approximation was 0.014 eV (0.6% of their mean size) from canonical CCSD(T) on average, and at most 0.04 eV (3%), and bound every complex a little too weakly.", "charges_and_bond_orders": "Charges, Wiberg's bond orders (both in intrinsic atomic orbitals) and frontier levels are ωB97M-V's in SMD. Atoms are numbered by their lines in that point's own structure, and angles are in degrees.", "free_energies": "A free energy adds to each method's energy the zero-point and thermal terms of a rigid rotor and harmonic oscillator, with Grimme's free-rotor entropy for soft modes, at 1 mol/L. Each state is the lowest arrangement that was found for it, with no symmetry number or entropy of conformers, so values are for one bond. Changes of conformer and of hydrogen bonds, the moves of protons away from an intermediate's centre or within the reactants' and products' complexes, and a metal's uptake of water are all taken to be fast.", "barriers_and_rates": "The barrier is the largest rise in free energy along the path, from the separate reactants, their complex, or any intermediate that is reached before that rise's top. B3LYP-D4, with estimated thermal terms, judges which minima off the path are so reached. But where such a minimum seemed deep enough to raise the barrier, and its way in lay within about 30 kJ/mol of that top, ωB97M-V at 25 °C settles it for all methods. Every method's barrier is along the path that is lowest by ωB97M-V, which needn't be its own lowest. Rates are Eyring's, with no tunnelling or recrossing. The continuum is that of pure water at 25 °C at every temperature, which is a rough stand-in for a hot or concentrated bath, and its own entropy is counted in the energy. Bringing molecules together costs a gas's entropy here, so a barrier from the separate reactants probably grows too fast with temperature, by roughly 15 kJ/mol in 100 K, and these rates give no reliable activation energy."}, "known_errors": "These calculations missed their check against measurements, in every method. On 31 measured rates of molecules in water, ωB97M-V's barriers are 13 kJ/mol (17%) off on average, which is over a hundredfold in rate. It orders 49 of 53 clearly different pairs of molecules' rates rightly, but its differences are about as far off as the measured ones are large. Against 19 etch rates of Si, Ge and their compounds, each taken as one site's barrier, it's 27 kJ/mol (30%) off, and orders only 16 of 21 clear pairs rightly, so it doesn't predict selectivities. Its 22 activation energies are 30 kJ/mol (51%) too low on average. No molecule tested an oxidation, fluoride's attack on Si, or any bond of Si or Ge but Si–O, and nothing tested HfO₂, ZrO₂, a low-k film or any III–V compound but AlN. For Si–O bonds, ωB97M-V's barriers are 13 kJ/mol (19%) too high on average for four methylsiloxanes with H₃O⁺ and OH⁻, but 30 (30%) too low against six etch rates of silica. In our own tests, three new searches in place of the one, with an earlier and less thorough way of following them up, moved 102 barriers by 4 kJ/mol (6%) on average, 13 of them by over 10, and by at most 26. Converging and vibrating the structures again in a triple-zeta basis on every atom moved 21 smaller cases' barriers by 1.2 kJ/mol (1.4%) on average, and by at most 4. The forces leave out the grid's response. Adding it, on a finer grid, moved 34 structures' free energies by 0.3 kJ/mol on average (0.4% of a typical barrier), and by at most 3.", "separate_reactants": {"about": "The zero of every level is the cluster alone at 1 mol/L, and the etchant together with its waters at 1 mol/L, each in the continuum.", "cluster": {"centre": "Si6", "centre's_charge": 1.98, "centre's_neighbours": [{"atoms": "Si6–O5", "group": "O(Si), which leaves", "length_ang": 1.624, "bond_order": 0.7, "charge": -1.03, "hydrogen_bonds_accepted": 0}, {"atoms": "Si6–O7", "group": "OH", "length_ang": 1.631, "bond_order": 0.75, "charge": -0.92, "hydrogen_bonds_accepted": 0, "angle_from_the_leaving_atom": 113}, {"atoms": "Si6–O8", "group": "OH", "length_ang": 1.633, "bond_order": 0.75, "charge": -0.92, "hydrogen_bonds_accepted": 0, "angle_from_the_leaving_atom": 106}, {"atoms": "Si6–O9", "group": "OH", "length_ang": 1.634, "bond_order": 0.76, "charge": -0.92, "hydrogen_bonds_accepted": 0, "angle_from_the_leaving_atom": 110}], "highest_filled_eV": -11.518, "lowest_empty_eV": 0.468}, "etchant_with_its_waters": {"molecules": "HF + 2 H₂O", "highest_filled_eV": -11.916}}, "mechanism": "associative: the centre takes a new group, and the bond breaks afterwards", "lowest_path_found": [{"point": "the reactants' complex", "molecules": "Si₂H₆O₇ + F⁻ + H₃O⁺ + H₂O", "free_energy_at_25_C_kJ_per_mol": {"ωB97M-V": 13.1, "PBE0-D3(BJ)": 4.9, "r²SCAN-D4": -0.9, "LC-ωPBE-D3(BJ)": 14.3, "CCSD(T)": 21.6, "ωB97M-V in C-PCM": 19.6}, "energy_without_thermal_terms_by_ωB97M-V_kJ_per_mol": -52.0, "centre": "Si6", "centre's_charge": 1.97, "centre's_neighbours": [{"atoms": "Si6–O5", "group": "O(Si), which leaves", "length_ang": 1.619, "bond_order": 0.72, "charge": -1.03, "hydrogen_bonds_accepted": 0}, {"atoms": "Si6–O7", "group": "OH", "length_ang": 1.626, "bond_order": 0.78, "charge": -0.94, "hydrogen_bonds_accepted": 0, "angle_from_the_leaving_atom": 112}, {"atoms": "Si6–O8", "group": "OH", "length_ang": 1.647, "bond_order": 0.71, "charge": -0.89, "hydrogen_bonds_accepted": 1, "angle_from_the_leaving_atom": 104}, {"atoms": "Si6–O9", "group": "OH", "length_ang": 1.63, "bond_order": 0.76, "charge": -0.91, "hydrogen_bonds_accepted": 0, "angle_from_the_leaving_atom": 112}]}, {"point": "saddle 1", "what": "Between the two ends of its descents, Si6–F10 forms and H21 moves from F10 to O11.", "unstable_mode_per_cm": "173i", "that_mode_mostly_changes": ["Si6–F10", "F10–H21"], "free_energy_at_25_C_kJ_per_mol": {"ωB97M-V": 57.1, "PBE0-D3(BJ)": 57.2, "r²SCAN-D4": 47.2, "LC-ωPBE-D3(BJ)": 60.8, "CCSD(T)": 69.3, "ωB97M-V in C-PCM": 65.2}, "energy_without_thermal_terms_by_ωB97M-V_kJ_per_mol": -10.6, "centre": "Si6", "centre's_charge": 1.92, "centre's_neighbours": [{"atoms": "Si6–O5", "group": "O(Si), which leaves", "length_ang": 1.651, "bond_order": 0.66, "charge": -1.03, "hydrogen_bonds_accepted": 0}, {"atoms": "Si6–O7", "group": "OH", "length_ang": 1.651, "bond_order": 0.74, "charge": -0.92, "hydrogen_bonds_accepted": 0, "angle_from_the_leaving_atom": 118}, {"atoms": "Si6–O8", "group": "OH", "length_ang": 1.653, "bond_order": 0.73, "charge": -0.92, "hydrogen_bonds_accepted": 0, "angle_from_the_leaving_atom": 117}, {"atoms": "Si6–O9", "group": "OH", "length_ang": 1.693, "bond_order": 0.63, "charge": -0.92, "hydrogen_bonds_accepted": 1, "angle_from_the_leaving_atom": 96}, {"atoms": "Si6–F10", "group": "F", "length_ang": 2.116, "bond_order": 0.24, "charge": -0.62, "hydrogen_bonds_accepted": 1, "angle_from_the_leaving_atom": 83}], "other_changing_bonds": [{"atoms": "F10–H21", "length_ang": 1.305, "bond_order": 0.27}, {"atoms": "O11–H21", "length_ang": 1.083, "bond_order": 0.55}]}, {"point": "intermediate 1", "what": "an adduct", "molecules": "Si₂H₆O₇F⁻ + H₃O⁺ + H₂O", "free_energy_at_25_C_kJ_per_mol": {"ωB97M-V": 42.3, "PBE0-D3(BJ)": 39.6, "r²SCAN-D4": 29.5, "LC-ωPBE-D3(BJ)": 43.8, "CCSD(T)": 49.4, "ωB97M-V in C-PCM": 46.6}, "energy_without_thermal_terms_by_ωB97M-V_kJ_per_mol": -26.5, "centre": "Si6", "centre's_charge": 1.93, "centre's_neighbours": [{"atoms": "Si6–O5", "group": "O(Si), which leaves", "length_ang": 1.697, "bond_order": 0.56, "charge": -1.04, "hydrogen_bonds_accepted": 0}, {"atoms": "Si6–O7", "group": "OH", "length_ang": 1.673, "bond_order": 0.71, "charge": -0.92, "hydrogen_bonds_accepted": 0, "angle_from_the_leaving_atom": 92}, {"atoms": "Si6–O8", "group": "OH", "length_ang": 1.724, "bond_order": 0.58, "charge": -0.8, "hydrogen_bonds_accepted": 1, "angle_from_the_leaving_atom": 89}, {"atoms": "Si6–O9", "group": "OH", "length_ang": 1.685, "bond_order": 0.67, "charge": -0.88, "hydrogen_bonds_accepted": 1, "angle_from_the_leaving_atom": 92}, {"atoms": "Si6–F10", "group": "F", "length_ang": 1.744, "bond_order": 0.48, "charge": -0.66, "hydrogen_bonds_accepted": 0, "angle_from_the_leaving_atom": 175}]}, {"point": "saddle 2", "what": "Between the two ends of its descents, H23 moves from O12 to O5.", "unstable_mode_per_cm": "521i", "that_mode_mostly_changes": ["O5–H23", "O12–H23"], "free_energy_at_25_C_kJ_per_mol": {"ωB97M-V": 38.2, "PBE0-D3(BJ)": 38.9, "r²SCAN-D4": 27.7, "LC-ωPBE-D3(BJ)": 41.2, "CCSD(T)": 47.8, "ωB97M-V in C-PCM": 43.5}, "energy_without_thermal_terms_by_ωB97M-V_kJ_per_mol": -26.3, "note": "By ωB97M-V, with the thermal terms, it lies under a neighbouring minimum, and so is no barrier from that side.", "centre": "Si6", "centre's_charge": 1.92, "centre's_neighbours": [{"atoms": "Si6–O5", "group": "O(Si), which leaves", "length_ang": 1.84, "bond_order": 0.42, "charge": -0.93, "hydrogen_bonds_accepted": 1}, {"atoms": "Si6–O7", "group": "OH", "length_ang": 1.681, "bond_order": 0.68, "charge": -0.88, "hydrogen_bonds_accepted": 1, "angle_from_the_leaving_atom": 89}, {"atoms": "Si6–O8", "group": "OH", "length_ang": 1.666, "bond_order": 0.72, "charge": -0.92, "hydrogen_bonds_accepted": 0, "angle_from_the_leaving_atom": 88}, {"atoms": "Si6–O9", "group": "OH", "length_ang": 1.673, "bond_order": 0.69, "charge": -0.9, "hydrogen_bonds_accepted": 0, "angle_from_the_leaving_atom": 86}, {"atoms": "Si6–F10", "group": "F", "length_ang": 1.714, "bond_order": 0.51, "charge": -0.65, "hydrogen_bonds_accepted": 0, "angle_from_the_leaving_atom": 178}], "other_changing_bonds": [{"atoms": "O5–H23", "length_ang": 1.215, "bond_order": 0.4}, {"atoms": "O12–H23", "length_ang": 1.2, "bond_order": 0.42}]}, {"point": "intermediate 2", "what": "an adduct", "molecules": "Si₂H₇O₇F + 2 H₂O", "free_energy_at_25_C_kJ_per_mol": {"ωB97M-V": 34.8, "PBE0-D3(BJ)": 38.9, "r²SCAN-D4": 30.4, "LC-ωPBE-D3(BJ)": 40.8, "CCSD(T)": 41.1, "ωB97M-V in C-PCM": 36.8}, "energy_without_thermal_terms_by_ωB97M-V_kJ_per_mol": -33.6, "centre": "Si6", "centre's_charge": 1.94, "centre's_neighbours": [{"atoms": "Si6–O5", "group": "OH(Si), which leaves", "length_ang": 1.984, "bond_order": 0.33, "charge": -0.86, "hydrogen_bonds_accepted": 0}, {"atoms": "Si6–O7", "group": "OH", "length_ang": 1.66, "bond_order": 0.7, "charge": -0.9, "hydrogen_bonds_accepted": 1, "angle_from_the_leaving_atom": 84}, {"atoms": "Si6–O8", "group": "OH", "length_ang": 1.668, "bond_order": 0.69, "charge": -0.88, "hydrogen_bonds_accepted": 1, "angle_from_the_leaving_atom": 84}, {"atoms": "Si6–O9", "group": "OH", "length_ang": 1.652, "bond_order": 0.74, "charge": -0.91, "hydrogen_bonds_accepted": 0, "angle_from_the_leaving_atom": 88}, {"atoms": "Si6–F10", "group": "F", "length_ang": 1.675, "bond_order": 0.54, "charge": -0.63, "hydrogen_bonds_accepted": 0, "angle_from_the_leaving_atom": 179}]}, {"point": "saddle 3", "what": "Between the two ends of its descents, Si6–O5 breaks.", "unstable_mode_per_cm": "106i", "that_mode_mostly_changes": ["O5–Si6"], "free_energy_at_25_C_kJ_per_mol": {"ωB97M-V": 36.4, "PBE0-D3(BJ)": 40.6, "r²SCAN-D4": 32.7, "LC-ωPBE-D3(BJ)": 44.2, "CCSD(T)": 42.1, "ωB97M-V in C-PCM": 37.8}, "energy_without_thermal_terms_by_ωB97M-V_kJ_per_mol": -31.5, "centre": "Si6", "centre's_charge": 1.96, "centre's_neighbours": [{"atoms": "Si6–O5", "group": "OH(Si), which leaves", "length_ang": 2.19, "bond_order": 0.23, "charge": -0.87, "hydrogen_bonds_accepted": 0}, {"atoms": "Si6–O7", "group": "OH", "length_ang": 1.651, "bond_order": 0.71, "charge": -0.89, "hydrogen_bonds_accepted": 1, "angle_from_the_leaving_atom": 83}, {"atoms": "Si6–O8", "group": "OH", "length_ang": 1.655, "bond_order": 0.71, "charge": -0.88, "hydrogen_bonds_accepted": 1, "angle_from_the_leaving_atom": 81}, {"atoms": "Si6–O9", "group": "OH", "length_ang": 1.639, "bond_order": 0.76, "charge": -0.91, "hydrogen_bonds_accepted": 0, "angle_from_the_leaving_atom": 84}, {"atoms": "Si6–F10", "group": "F", "length_ang": 1.651, "bond_order": 0.56, "charge": -0.62, "hydrogen_bonds_accepted": 0, "angle_from_the_leaving_atom": 179}]}, {"point": "the products' complex", "molecules": "SiH₄O₄ + SiH₃O₃F + 2 H₂O", "free_energy_at_25_C_kJ_per_mol": {"ωB97M-V": 9.3, "PBE0-D3(BJ)": 5.1, "r²SCAN-D4": 0.2, "LC-ωPBE-D3(BJ)": 16.3, "CCSD(T)": 10.3, "ωB97M-V in C-PCM": 8.9}, "energy_without_thermal_terms_by_ωB97M-V_kJ_per_mol": -61.1, "centre": "Si6", "centre's_charge": 2.01, "centre's_neighbours": [{"atoms": "Si6–O5", "group": "OH(Si), which leaves", "length_ang": 3.536, "bond_order": 0, "charge": -0.91, "hydrogen_bonds_accepted": 1}, {"atoms": "Si6–O7", "group": "OH", "length_ang": 1.642, "bond_order": 0.72, "charge": -0.89, "hydrogen_bonds_accepted": 1}, {"atoms": "Si6–O8", "group": "OH", "length_ang": 1.616, "bond_order": 0.78, "charge": -0.93, "hydrogen_bonds_accepted": 0}, {"atoms": "Si6–O9", "group": "OH", "length_ang": 1.613, "bond_order": 0.8, "charge": -0.94, "hydrogen_bonds_accepted": 0}, {"atoms": "Si6–F10", "group": "F", "length_ang": 1.605, "bond_order": 0.62, "charge": -0.59, "hydrogen_bonds_accepted": 0}]}], "barrier": {"at_25_C_kJ_per_mol": {"ωB97M-V": 57.1, "PBE0-D3(BJ)": 57.2, "r²SCAN-D4": 48.1, "LC-ωPBE-D3(BJ)": 60.8, "CCSD(T)": 69.3, "ωB97M-V in C-PCM": 65.2}, "range_over_the_methods_kJ_per_mol": 21.2, "that_range_as_percent_of_ωB97M-V's_barrier": 37, "by_ωB97M-V_it_runs": "from the separate reactants to saddle 1", "its_parts_by_ωB97M-V_kJ_per_mol": {"energy_in_a_vacuum": -46.5, "the_continuum": 35.9, "zero_point_energy": 11.6, "thermal_enthalpy": -5.1, "minus_T_times_entropy": 61.2}, "the_same_rise_by_the_structures'_B3LYP-D4_kJ_per_mol": 61.9}, "rates": [{"celsius": 25, "barrier_by_ωB97M-V_kJ_per_mol": 57.1, "log10_of_the_rate_per_second_with_1_mol_per_L_of_etchant": {"ωB97M-V": 2.8, "PBE0-D3(BJ)": 2.8, "r²SCAN-D4": 4.4, "LC-ωPBE-D3(BJ)": 2.1, "CCSD(T)": 0.6, "ωB97M-V in C-PCM": 1.4}, "log10_of_the_dilute_rate_constant_from_the_separate_reactants_by_ωB97M-V_L_per_mol_s": 2.8}, {"celsius": 80, "barrier_by_ωB97M-V_kJ_per_mol": 68.6, "log10_of_the_rate_per_second_with_1_mol_per_L_of_etchant": {"ωB97M-V": 2.7, "PBE0-D3(BJ)": 2.7, "r²SCAN-D4": 4.2, "LC-ωPBE-D3(BJ)": 2.2, "CCSD(T)": 0.9, "ωB97M-V in C-PCM": 1.5}}], "another_path": {"mechanism": "associative: the centre takes a new group, and the bond breaks afterwards", "points": ["the reactants' complex", {"point": "saddle 4", "what": "Between the two ends of its descents, Si6–F10 forms, H20 moves from O12 to O11 and H21 moves from O11 to O8.", "unstable_mode_per_cm": "194i", "that_mode_mostly_changes": ["Si6–F10"], "free_energy_at_25_C_kJ_per_mol": {"ωB97M-V": 67.5, "PBE0-D3(BJ)": 64.7, "r²SCAN-D4": 54.9, "LC-ωPBE-D3(BJ)": 69.6, "CCSD(T)": 82.4, "ωB97M-V in C-PCM": 78.2}, "energy_without_thermal_terms_by_ωB97M-V_kJ_per_mol": -1.1, "centre": "Si6", "centre's_charge": 1.93, "centre's_neighbours": [{"atoms": "Si6–O5", "group": "O(Si), which leaves", "length_ang": 1.634, "bond_order": 0.69, "charge": -1.02, "hydrogen_bonds_accepted": 0}, {"atoms": "Si6–O7", "group": "OH", "length_ang": 1.643, "bond_order": 0.75, "charge": -0.92, "hydrogen_bonds_accepted": 0, "angle_from_the_leaving_atom": 117}, {"atoms": "Si6–O8", "group": "OH", "length_ang": 1.693, "bond_order": 0.61, "charge": -0.85, "hydrogen_bonds_accepted": 1, "angle_from_the_leaving_atom": 97}, {"atoms": "Si6–O9", "group": "OH", "length_ang": 1.645, "bond_order": 0.74, "charge": -0.92, "hydrogen_bonds_accepted": 0, "angle_from_the_leaving_atom": 117}, {"atoms": "Si6–F10", "group": "F", "length_ang": 2.279, "bond_order": 0.19, "charge": -0.71, "hydrogen_bonds_accepted": 1, "angle_from_the_leaving_atom": 86}], "other_changing_bonds": [{"atoms": "O8–H21", "length_ang": 1.481, "bond_order": 0.2}, {"atoms": "O11–H20", "length_ang": 1.067, "bond_order": 0.58}, {"atoms": "O11–H21", "length_ang": 1.041, "bond_order": 0.62}, {"atoms": "O12–H20", "length_ang": 1.423, "bond_order": 0.25}]}, {"point": "intermediate 3", "what": "an adduct", "molecules": "Si₂H₇O₇F + 2 H₂O", "free_energy_at_25_C_kJ_per_mol": {"ωB97M-V": 13.4, "PBE0-D3(BJ)": 17.8, "r²SCAN-D4": 11.1, "LC-ωPBE-D3(BJ)": 20.0, "CCSD(T)": 17.1, "ωB97M-V in C-PCM": 20.3}, "energy_without_thermal_terms_by_ωB97M-V_kJ_per_mol": -59.1, "centre": "Si6", "centre's_charge": 1.94, "centre's_neighbours": [{"atoms": "Si6–O5", "group": "O(Si), which leaves", "length_ang": 1.643, "bond_order": 0.68, "charge": -1.03, "hydrogen_bonds_accepted": 0}, {"atoms": "Si6–O7", "group": "OH", "length_ang": 1.662, "bond_order": 0.72, "charge": -0.92, "hydrogen_bonds_accepted": 0, "angle_from_the_leaving_atom": 118}, {"atoms": "Si6–O8", "group": "OH", "length_ang": 1.662, "bond_order": 0.72, "charge": -0.92, "hydrogen_bonds_accepted": 0, "angle_from_the_leaving_atom": 117}, {"atoms": "Si6–O9", "group": "OH₂", "length_ang": 1.93, "bond_order": 0.36, "charge": -0.71, "hydrogen_bonds_accepted": 0, "angle_from_the_leaving_atom": 92}, {"atoms": "Si6–F10", "group": "F", "length_ang": 1.696, "bond_order": 0.52, "charge": -0.64, "hydrogen_bonds_accepted": 0, "angle_from_the_leaving_atom": 94}]}, {"point": "saddle 5", "what": "Between the two ends of its descents, H21 moves from O8 to O11.", "unstable_mode_per_cm": "311i", "that_mode_mostly_changes": ["O8–H21", "O11–H21"], "free_energy_at_25_C_kJ_per_mol": {"ωB97M-V": 41.6, "PBE0-D3(BJ)": 38.7, "r²SCAN-D4": 28.7, "LC-ωPBE-D3(BJ)": 43.1, "CCSD(T)": 48.9, "ωB97M-V in C-PCM": 45.5}, "energy_without_thermal_terms_by_ωB97M-V_kJ_per_mol": -24.1, "note": "By ωB97M-V, with the thermal terms, it lies under a neighbouring minimum, and so is no barrier from that side.", "centre": "Si6", "centre's_charge": 1.94, "centre's_neighbours": [{"atoms": "Si6–O5", "group": "O(Si), which leaves", "length_ang": 1.698, "bond_order": 0.57, "charge": -1.04, "hydrogen_bonds_accepted": 0}, {"atoms": "Si6–O7", "group": "OH", "length_ang": 1.671, "bond_order": 0.72, "charge": -0.92, "hydrogen_bonds_accepted": 0, "angle_from_the_leaving_atom": 92}, {"atoms": "Si6–O8", "group": "OH", "length_ang": 1.731, "bond_order": 0.57, "charge": -0.78, "hydrogen_bonds_accepted": 1, "angle_from_the_leaving_atom": 89}, {"atoms": "Si6–O9", "group": "OH", "length_ang": 1.683, "bond_order": 0.67, "charge": -0.88, "hydrogen_bonds_accepted": 1, "angle_from_the_leaving_atom": 93}, {"atoms": "Si6–F10", "group": "F", "length_ang": 1.743, "bond_order": 0.48, "charge": -0.66, "hydrogen_bonds_accepted": 0, "angle_from_the_leaving_atom": 175}], "other_changing_bonds": [{"atoms": "O8–H21", "length_ang": 1.244, "bond_order": 0.38}, {"atoms": "O11–H21", "length_ang": 1.17, "bond_order": 0.45}]}, "intermediate 1", "saddle 2", "intermediate 2", "saddle 3", "the products' complex"], "barrier_at_25_C_kJ_per_mol": {"ωB97M-V": 67.5, "PBE0-D3(BJ)": 64.7, "r²SCAN-D4": 55.9, "LC-ωPBE-D3(BJ)": 69.6, "CCSD(T)": 82.4, "ωB97M-V in C-PCM": 78.2}}, "net_reaction": {"about": "That bond's reaction with the neutral reagent, between separate molecules in the continuum with no explicit water, each at 1 mol/L but for water, which is pure. Against eight measured equilibria, ωB97M-V's net reactions are 28 kJ/mol (109%) too favourable for the four in which HF replaces a borate's OH, and 6 (47%) off on average for the rest. Against the NBS tables (Wagman et al., J. Phys. Chem. Ref. Data 11, Suppl. 2, 1982), ωB97M-V in SMD hydrates a lone HF 14 kJ/mol (43%) too weakly, and a water 4 kJ/mol (16%) too strongly, which by itself makes the side with HF too high.", "smiles": "F + O[Si](O)(O)O[Si](O)(O)O >> O[Si](O)(O)F + O[Si](O)(O)O", "free_energy_at_25_C_kJ_per_mol": {"ωB97M-V": -34.1, "PBE0-D3(BJ)": -32.7, "r²SCAN-D4": -37.0, "LC-ωPBE-D3(BJ)": -31.2, "CCSD(T)": -33.4, "ωB97M-V in C-PCM": -30.8}, "energy_without_thermal_terms_by_ωB97M-V_kJ_per_mol": -21.6}, "starts_in_the_search": 10085, "series": ["Si–OSi(OH)₃, with OH or F on the centre, in which what changes is the number of F groups on the centre", "Si(OH)–OSi(OH)₃, with OH or OSi(OH)₃ on the centre, in which what changes is the number of OSi(OH)₃ groups on the centre", "Si(OH)₃ bound to another Si through O, in which what changes is the group that leaves", "Si(OH)₃ bound to a glass's dopant through O, in which what changes is the group that leaves", "Si–OSi(OH)₃, with OH or CH₃ on the centre, in which what changes is the number of CH₃ groups on the centre", "M(OH)₃–OM(OH)₃, in which what changes is the element M", "M(OH)₃–OSi(OH)₃, in which what changes is the element M", "Si(OH)₃–OSi(OH)₃ with each etchant"], "structures_ang": {"the separate cluster": ["O -1.557 0.473 2.389", "Si -0.546 -0.387 1.442", "O -1.241 -1.705 0.764", "O 0.661 -0.760 2.476", "O -0.027 0.503 0.187", "Si 0.542 0.548 -1.333", "O -0.601 0.223 -2.450", "O 1.672 -0.627 -1.416", "O 1.112 2.045 -1.658", "H -2.380 0.815 2.008", "H -1.608 -2.391 1.341", "H 1.400 -1.299 2.157", "H -1.300 0.872 -2.620", "H 2.145 -0.771 -2.250", "H 1.728 2.463 -1.038"], "the reactants' complex": ["O -3.345 -1.273 -0.132", "Si -1.934 -0.513 0.174", "O -1.643 -0.607 1.777", "O -2.163 1.004 -0.374", "O -0.697 -1.196 -0.644", "Si 0.865 -1.522 -0.914", "O 1.684 -1.724 0.477", "O 1.402 -0.242 -1.801", "O 1.069 -2.849 -1.838", "F 0.892 0.055 2.276", "O 0.256 2.127 -1.035", "O 1.085 2.244 1.438", "H -3.511 -2.135 0.278", "H -0.733 -0.374 2.080", "H -1.363 1.504 -0.662", "H 1.484 -1.089 1.209", "H 2.335 -0.209 -2.062", "H 0.952 -3.726 -1.444", "H 0.987 1.168 1.861", "H 0.372 2.894 -1.618", "H 0.741 1.374 -1.451", "H 0.773 2.255 0.473", "H 0.491 2.835 1.932"], "saddle 1": ["O 0.517 -2.604 1.698", "Si -0.052 -1.078 1.598", "O 1.189 -0.108 2.070", "O -1.383 -0.919 2.534", "O -0.393 -0.622 0.082", "Si -1.489 0.302 -0.739", "O -2.541 -0.477 -1.746", "O -1.095 1.883 -1.021", "O -2.541 0.554 0.564", "F -0.166 -0.033 -2.356", "O 2.170 0.086 -1.877", "O 2.442 1.461 0.229", "H -0.106 -3.343 1.627", "H 1.636 -0.261 2.916", "H -2.057 -0.349 2.095", "H -2.153 -0.728 -2.598", "H -0.523 2.021 -1.789", "H -3.312 1.116 0.411", "H 2.516 -0.805 -1.697", "H 2.289 0.653 -1.010", "H 1.112 0.004 -2.091", "H 1.995 0.954 0.950", "H 1.946 2.292 0.151"], "intermediate 1": ["O -1.752 0.503 -2.596", "Si -1.068 0.908 -1.159", "O 0.113 2.056 -1.424", "O -2.309 1.511 -0.297", "O -0.280 -0.250 -0.423", "Si 0.352 -1.628 0.341", "O -0.153 -2.634 -0.897", "O 1.916 -0.907 0.272", "O -0.605 -1.379 1.705", "F 1.119 -2.974 1.141", "O 2.456 1.287 -0.614", "O -2.084 0.812 2.280", "H -1.167 0.226 -3.317", "H -0.091 2.882 -1.887", "H -2.272 1.338 0.684", "H 0.094 -3.560 -0.764", "H 2.652 -1.416 0.643", "H -0.460 -2.022 2.414", "H 2.785 1.857 0.103", "H -1.536 1.421 2.798", "H 1.587 1.690 -0.945", "H 2.218 0.268 -0.188", "H -1.516 0.011 2.132"], "saddle 2": ["O 0.194 -3.060 0.365", "Si 1.084 -1.745 -0.003", "O 2.010 -1.548 1.330", "O 1.926 -2.082 -1.367", "O 0.080 -0.454 -0.242", "Si 0.587 1.297 -0.491", "O -0.087 1.661 1.005", "O -0.397 1.330 -1.834", "O 2.152 0.710 -0.566", "F 1.110 2.914 -0.718", "O -2.625 0.908 1.693", "O -2.300 -0.852 -0.177", "H -0.338 -3.485 -0.323", "H 2.561 -0.750 1.342", "H 2.387 -1.323 -1.760", "H 0.012 2.595 1.246", "H -0.428 2.193 -2.271", "H 2.846 1.375 -0.676", "H -2.724 -0.554 -1.000", "H -2.589 -0.213 0.557", "H -2.647 0.533 2.587", "H -1.694 1.216 1.556", "H -1.117 -0.664 -0.251"], "intermediate 2": ["O -1.210 0.906 -1.937", "Si -1.260 1.286 -0.366", "O -0.941 2.879 -0.228", "O -2.700 0.984 0.334", "O -0.076 0.425 0.449", "Si -0.019 -1.473 1.025", "O -1.545 -1.539 0.376", "O 1.287 -1.568 -0.008", "O 0.208 -0.939 2.571", "F 0.037 -3.084 1.481", "O 0.884 -0.611 -2.569", "O 2.235 1.513 0.629", "H -0.452 0.333 -2.250", "H -1.057 3.310 0.632", "H -2.833 0.032 0.501", "H -1.983 -2.401 0.439", "H 1.731 -2.430 -0.007", "H 0.173 0.019 2.705", "H 1.092 -1.011 -1.691", "H 2.177 2.477 0.732", "H 0.845 0.874 0.512", "H 0.665 -1.361 -3.144", "H 2.743 1.378 -0.187"], "saddle 3": ["O -0.858 1.346 -1.944", "Si -1.225 1.409 -0.365", "O -1.180 2.995 0.021", "O -2.686 0.804 0.035", "O -0.106 0.525 0.491", "Si -0.028 -1.568 1.133", "O -1.537 -1.611 0.463", "O 1.242 -1.572 0.072", "O 0.165 -0.916 2.624", "F 0.071 -3.140 1.625", "O 0.850 -0.628 -2.516", "O 2.338 1.447 0.433", "H -0.252 0.608 -2.233", "H -1.524 3.269 0.885", "H -2.633 -0.158 0.225", "H -2.000 -2.460 0.532", "H 1.756 -2.394 0.058", "H 0.093 0.048 2.682", "H 1.021 -1.014 -1.626", "H 2.373 2.407 0.290", "H 0.838 0.885 0.466", "H 0.460 -1.350 -3.033", "H 2.821 1.067 -0.318"], "the products' complex": ["O -1.691 -1.317 -1.462", "Si -0.124 -1.588 -1.112", "O 0.149 -1.950 0.469", "O 0.372 -2.875 -1.985", "O 0.715 -0.217 -1.398", "Si -1.419 2.153 0.126", "O -2.481 0.908 -0.014", "O -0.520 2.164 -1.217", "O -0.635 2.145 1.536", "F -2.227 3.540 0.115", "O 0.996 0.109 2.095", "O 2.808 0.457 0.043", "H -2.107 -0.545 -1.016", "H -0.213 -2.766 0.847", "H 0.175 -2.909 -2.933", "H -2.991 0.626 0.762", "H -0.024 1.328 -1.413", "H -0.037 1.383 1.778", "H 2.349 0.375 0.910", "H 3.541 -0.177 0.079", "H 0.651 -0.710 1.668", "H 1.141 -0.108 3.029", "H 1.572 -0.028 -0.908"], "saddle 4": ["O -0.059 2.108 2.145", "Si 0.457 0.616 1.765", "O 0.506 -0.345 3.087", "O 1.979 0.575 1.137", "O -0.484 0.001 0.594", "Si -1.473 0.329 -0.665", "O -3.083 0.421 -0.351", "O -1.417 -1.208 -1.373", "O -0.837 1.224 -1.890", "F -1.615 2.425 0.219", "O 0.718 -2.549 -1.364", "O 2.571 -0.917 -1.051", "H -0.714 2.417 1.433", "H -0.240 -0.323 3.706", "H 2.738 0.823 1.687", "H -3.310 1.287 0.027", "H -1.942 -1.355 -2.174", "H -0.834 2.168 -1.662", "H 2.381 -0.342 -0.267", "H 1.513 -1.853 -1.222", "H -0.180 -2.022 -1.360", "H 0.711 -3.162 -0.608", "H 2.613 -0.318 -1.814"], "intermediate 3": ["O -1.310 -2.200 -0.026", "Si -0.862 -1.271 1.240", "O -1.922 -1.696 2.413", "O 0.641 -1.606 1.794", "O -0.979 0.297 0.863", "Si -0.567 1.702 0.115", "O 0.796 2.490 0.647", "O -1.348 2.057 -1.308", "O 0.677 0.786 -1.041", "F -1.614 2.647 1.057", "O -0.462 -1.192 -2.456", "O 2.653 -0.364 0.363", "H -1.047 -1.904 -0.927", "H -1.758 -1.378 3.313", "H 1.408 -1.194 1.335", "H 3.220 0.259 0.848", "H -2.156 2.577 -1.187", "H 0.290 0.087 -1.635", "H 0.619 3.142 1.340", "H -1.151 -0.919 -3.084", "H 0.141 -1.758 -2.964", "H 1.469 0.389 -0.588", "H 3.262 -0.953 -0.111"], "saddle 5": ["O -1.878 0.401 -2.565", "Si -1.122 0.816 -1.169", "O 0.078 1.932 -1.479", "O -2.241 1.463 -0.174", "O -0.334 -0.435 -0.603", "Si 0.270 -1.726 0.319", "O -0.342 -2.856 -0.750", "O 1.865 -1.094 0.092", "O -0.592 -1.260 1.688", "F 1.032 -2.994 1.241", "O 2.447 1.075 -0.796", "O -1.425 1.228 2.371", "H -2.524 1.015 -2.946", "H -0.145 2.831 -1.761", "H -1.990 1.501 0.788", "H -0.130 -3.768 -0.506", "H 2.592 -1.569 0.525", "H -0.432 -1.826 2.458", "H 2.827 1.625 -0.089", "H -0.657 1.776 2.593", "H 2.177 0.025 -0.355", "H 1.583 1.513 -1.077", "H -1.060 0.324 2.194"]}, "run_times": ["search by a learned potential (OrbMol-v2) plus a model of solvation, 3 runs (8 to 23 atoms): 125 to 1,139 s each on 16 vCPUs (AMD EPYC).", "convergence of saddles, with the descents to their ends, by B3LYP-D4 in C-PCM water, in PySCF, 5 runs (23 atoms): 592 to 734 s each on 8 vCPUs (AMD EPYC).", "relaxation of the lowest candidates by B3LYP-D4 in C-PCM water, in PySCF, 7 runs (15 to 23 atoms): 31 to 406 s each on 8 vCPUs (AMD EPYC, Intel Xeon).", "vibrations by B3LYP-D4 in C-PCM water, in PySCF, 11 runs (15 to 23 atoms): 172 to 901 s each on 16 vCPUs (AMD EPYC, Intel Xeon).", "relaxation of the lowest candidates by B3LYP-D4 in C-PCM water, in PySCF, 4 runs (2 to 9 atoms): 12 to 61 s each on 4 vCPUs (AMD EPYC).", "vibrations by B3LYP-D4 in C-PCM water, in PySCF, 4 runs (2 to 9 atoms): 7 to 67 s each on 4 vCPUs (AMD EPYC).", "search by a learned potential (OrbMol-v2) plus a model of solvation, 3 runs (2 to 9 atoms): 11 to 208 s each on 4 vCPUs (AMD EPYC).", "def2-TZVPD single points in PySCF, in four functionals in SMD water, and in ωB97M-V also in C-PCM and a vacuum, 15 runs (2 to 23 atoms): 11 to 912 s each on 4 vCPUs (AMD EPYC, Intel Xeon)."]}